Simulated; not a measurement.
{"property": "core-level binding energies and their shifts (XPS)", "molecule": "TiBr4", "molecule_name": "titanium tetrabromide", "structure_from": "One conformer of a single free molecule, which r²SCAN+rVV10 in our DFT code relaxed from the learned potential OrbMol's. Some such vapours are largely dimers, and some of these compounds may never have been made.", "series": ["Core levels of compounds of Ti, as free molecules, changing the ligands", "Core levels of the compounds MBr4, as free molecules, changing the central atom M"], "definition": "A binding energy is the energy that takes one electron out of that atom's core shell, with the other electrons relaxed and the nuclei held, as in the main line of an X-ray photoelectron spectrum (XPS). It counts from the vacuum level. A shift is this line less the other, so that a positive one is a higher binding energy. Its initial-state part is the change in the depth of the shell's Kohn–Sham level without a hole, and its final-state part is the rest, which is negative where the hole is better screened. Satellites, multiplets and vibrations are left out.", "method": "Plane-wave PAW DFT in VASP 6.6.1, in r²SCAN, HSE06, RPBE and PBEsol, all on that one structure, with a cutoff of 450 eV, real-space projectors, Gaussian smearing of 0.05 eV and a cube 14 Å wide, with the Coulomb kernel cut off. The PAW files are Ti_sv and Br_GW. Each energy is the difference of two self-consistent total energies, with and without the hole (ΔSCF). The hole is spherical and has no spin, and the rest of the core is frozen. The runs have no spin. The electron leaves the molecule. With a hole the bands' fillings are held, with few or no empty bands, so VASP's warnings of too few bands and of their order are expected. The energy is minimised until a step gains under 3 meV, or for at most 40 steps (twice, if those still gain over 30), in PBEsol from the ground state's orbitals, and then in each other functional from the last one's. That aims at the state which grows out of the ground state, though where the hole pulls an empty level down, electrons can drift into it. Charges are Bader's, from critic2, and count the hole's own. They're only a rough guide to a shift, since a hole makes its atom's basin swell, and the border between two atoms of one element moves easily.", "scale": "The calculation gives only differences, so each functional is made to match one measured line of each element, which no shift depends on: Ti 2p3/2 at 453.8 eV from the Fermi level in titanium (as given by the X-Ray Data Booklet), with HSE06 made to match r²SCAN on TiCl4 gas instead; Br 3d5/2 at 77.36 eV in HBr gas (as given by Beach, 1985). ", "known_errors": "Our lab check was on free molecules. r²SCAN missed 90 measured shifts between two gases or two atoms of one by 0.14 eV on average, or 7% of their mean size (HSE06 by 0.16 eV, RPBE by 0.21 eV and PBEsol by 0.17 eV), and by 0.8 at most, and had the right sign in 86 of the 86 of 0.2 eV or more. That met our own marks. A transition metal's own line in a compound is less sure: r²SCAN missed 6 measured shifts of Ti, Cr, Fe and Co between gases by 0.45 eV on average, or 18% (HSE06 by 0.30 eV). The scale of Ti is set in a metallic crystal, and carries over to other materials less well. On such scales r²SCAN's binding energies of gases were off from measurements by -0.1 to +0.1 eV for Sn, -1.2 to -0.3 eV for Ti, -1.1 to -0.3 eV for Cr, +0.3 to +0.4 eV for Fe and +0.2 to +0.9 eV for Co (at most 0.3%), and no other element was tested. A distance between such a line and another element's has that error too, and shifts between like compounds should be surer. On the molecules by which we chose the PAW files, r²SCAN's shifts differed on average from those of all-electron PySCF, whose whole core relaxes, by 0.09 eV for Ti (3%; 3 molecules; 0.10 eV in the final-state part alone) and 0.08 eV for Br (3%; 4 molecules; 0.01 eV in the final-state part alone). A line also depends on its structure: bonds 0.02 Å shorter moved one molecule's Hf 4f by 0.22 eV.", "second_code": "PySCF repeated the shifts on the same structures, also with a spherical hole that has no spin, but always in the line's own shell, and with the whole core relaxed. Its r²SCAN has all electrons, scalar relativity (X2C), and Dyall's triple-zeta basis, with its core functions on the hole's atom. That missed 84 of our check's measured shifts by 0.14 eV on average, or 7%, where VASP's r²SCAN missed them by 0.13.", "lines": [{"line": "Ti 2p3/2", "atom": "Ti1", "which_is": "Ti bonded to 4 Br", "atoms_like_it_with_itself": 1, "bond_lengths_ang": {"Br": [2.32, 2.32, 2.32, 2.32]}, "binding_energy_eV": {"r²SCAN": 464.14, "HSE06": 464.09, "RPBE": 463.74, "PBEsol": 463.76}, "shifts": [{"from": "free TiCl4's Ti bonded to 4 Cl", "eV": {"r²SCAN": -0.81, "HSE06": -0.87, "RPBE": -0.86, "PBEsol": -0.8}, "initial-state_part_in_r²SCAN_eV": -0.32, "final-state_part_in_r²SCAN_eV": -0.49}], "that_shift_in_PySCF": {"eV": {"r²SCAN": null}, "why_null": {"r²SCAN": "The other gas has no result."}}, "in_r²SCAN": {"bader_charge_without_and_with_the_hole_e": [1.83, 1.53]}}, {"line": "Br 3d5/2", "atom": "Br2", "which_is": "Br bonded to Ti", "atoms_like_it_with_itself": 4, "bond_lengths_ang": {"Ti": [2.32]}, "binding_energy_eV": {"r²SCAN": 76.04, "HSE06": 76.08, "RPBE": 75.95, "PBEsol": 76.05}, "shifts": [{"from": "free HBr's Br bonded to H", "eV": {"r²SCAN": -1.32, "HSE06": -1.28, "RPBE": -1.41, "PBEsol": -1.31}, "initial-state_part_in_r²SCAN_eV": 0.2, "final-state_part_in_r²SCAN_eV": -1.52}], "that_shift_in_PySCF": {"eV": {"r²SCAN": -1.27}}, "in_r²SCAN": {"bader_charge_without_and_with_the_hole_e": [-0.46, 0.16]}}], "agreement_of_the_functionals": {"shifts_whose_sign_they_agree_on": 2, "shifts_whose_sign_they_disagree_on": 0, "their_mean_span": "0.10 eV, or 10% of the shifts' mean size"}, "structure": {"about": "In Å. The atoms with lines are numbered.", "atoms": ["Ti1 0.00 0.00 0.00", "Br2 -0.58 2.22 0.36", "Br -1.57 -1.00 -1.39", "Br 2.09 -0.10 -1.00", "Br 0.06 -1.12 2.03"]}, "run_times": ["a molecule's ground state and core hole in PySCF, in r²SCAN, 2 runs (5 atoms): 171 to 338 s each on 16 vCPUs (Intel Xeon)."]}